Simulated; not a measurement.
{"formula": "Tl8Br4Cl3F", "space_group": "C2/m", "property": "Bader charges", "method": {"name": "r²SCAN+rVV10, with Bader's analysis of the density", "program": "our DFT code", "known_error": "In our tests on over 100 crystals, our DFT code's and VASP's mean charges of an element differed by 0.01 e in the median, and by about 0.3 e at most, in perchlorates, where our DFT code's match a calculation with all the electrons."}, "notes": ["A Bader charge is not an oxidation state: in a salt it's usually smaller, and in an alloy it also counts how the atoms share the space.", "Our own script averages the atoms' charges, and gives any maximum of the density on a bond between two like atoms of a non-metal or metalloid to those atoms.", "The values leave out spin–orbit coupling.", "The remaining notes are on the crystal's structure and ground state.", "Without spin–orbit coupling, the gap in r²SCAN+rVV10 of a halide of Tl or Pb is typically about 10% too narrow.", "With spin–orbit coupling a gap in r²SCAN+rVV10 is usually too narrow, so it needn't be nearer the real one than the gap without."], "structure": {"cell": {"a": 15.462, "b": 9.032, "c": 9.012, "beta": 124.47}, "sites": [["Tl", "4i", 0.2553, 0, 0.2468], ["Tl", "4i", 0.2449, 0, 0.7548], ["Tl", "8j", 0.0043, 0.277, 0.7195], ["Br", "2a", 0, 0, 0], ["Br", "2b", 0, 0.5, 0], ["Br", "4f", 0.25, 0.25, 0.5], ["Cl", "2c", 0, 0, 0.5], ["Cl", "4e", 0.25, 0.25, 0], ["F", "2d", 0, 0.5, 0.5]], "relaxed_in": "r²SCAN+rVV10", "starting_structure": "a calculated one from the Alexandria database"}, "values": {"mean_charges_e": {"Tl": 0.71, "Br": -0.67, "Cl": -0.72, "F": -0.83}, "mean_basin_volumes_Å3": {"Tl": 31.7, "Br": 38.8, "Cl": 31.1, "F": 17.0}}, "ground_state": {"method": "r²SCAN+rVV10", "program": "our DFT code", "energy_above_hull_meV_per_atom": 59, "magnetic_order": "none"}, "run_times": {"this_property": ["Our DFT code, r²SCAN+rVV10 single point with Bader charges (16 atoms, 72 k-points): 9 s on 16 vCPUs (AMD EPYC)."]}}